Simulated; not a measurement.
{"formula": "Rb3HgMn2Br9", "space_group": "P-3m1", "property": "refractive index and optical absorption", "method": {"name": "r²SCAN+U+rVV10 by independent particles, moved to HSE06's gap, without excitons, local fields, phonons or spin–orbit coupling", "program": "dft", "known_error": "We have no test on magnets, and in our tests on 54 other crystals with direct gaps over 1.2 eV, it missed the refractive index measured below the gap by 3% on average."}, "notes": ["In a magnet one shift for all transitions is crude, and those within an ion's own shell, which colour many such crystals, are missing. If p, d or f levels of Hg form a band edge, spin–orbit coupling mixes them, which can brighten a weak or forbidden transition, though not one that parity forbids, and can shrink the spread between polarisations.", "The onsets share the error of HSE06's gap. We have no test on such magnets, and in our tests on 44 magnetic insulators of 3d metals HSE06 missed the measured gap by 0.7 eV on average.", "The remaining notes are on the crystal's structure and ground state.", "In our tests on five chlorides and bromides, the gap in r²SCAN with a U was up to 1.5 eV too narrow.", "r²SCAN+U+rVV10 can choose the wrong magnetic order, or give one to a crystal that really has none."], "caution": "Some of these results are doubtful; see the notes after them.", "values": {"refractive_index_at_long_wavelengths": 1.97, "electronic_permittivity": 3.87, "refractive_index_at_589_nm": 2.12, "refractive_index_at_589_nm_by_polarisation": {"across c": 2.15, "along c": 2.07}, "birefringence_at_long_wavelengths": 0.013, "birefringence_at_589_nm": 0.075, "abbe_number": null, "onset_of_direct_absorption_at_1_per_μm_eV": 2.24, "onset_above_band_gap_eV": 0.35, "onset_of_direct_absorption_at_10_per_μm_eV": 3.04, "direct_absorption_at_589_nm_per_μm": 0.59, "efficiency_of_an_ideal_solar_cell_0.5_μm_thick_by_direct_absorption_percent": 16.5}, "structure": {"cell": {"a": 7.623, "c": 9.347}, "sites": [["Rb", "1a", 0, 0, 0], ["Rb", "2d", "1/3", "2/3", 0.3352], ["Hg", "1b", 0, 0, 0.5], ["Mn", "2d", "1/3", "2/3", 0.8394], ["Br", "3e", 0.5, 0, 0], ["Br", "6i", 0.1704, 0.8296, 0.6726]], "relaxed_in": "r²SCAN+U+rVV10 (U = 1.7 eV on Mn)", "starting_structure": "a calculated one from the Alexandria database"}, "ground_state": {"method": "r²SCAN+U+rVV10", "program": "dft", "energy_above_hull_meV_per_atom": 38, "magnetic_order": "antiferromagnetic"}, "notes_on_the_results": {"notes": ["Every transition is moved up by 0.58 eV, which makes the least direct gap 1.95 eV, as in HSE06. The band gap in HSE06 is 1.89 eV, and without phonons nothing is absorbed between the two.", "The transition across r²SCAN+U+rVV10's least direct gap, at Γ, is weak: its Kane energy 2|p|²/m is 0.41 eV, as a mean over polarisations (0.61 across c and 0.00 along c). That is summed over the 2 transitions within about 0.03 eV of the lowest. The first transition at that point whose mean Kane energy is 1 eV or more lies 0.75 eV higher.", "Some polarisation reaches 1 per μm at 2.14 eV, and at 2.70 eV all of them do, a spread of 0.56 eV. By axis, it is first reached at 2.14 eV across c and 2.70 eV along c.", "Up to 9 eV, the mean ε₂, smoothed by 0.1 eV, has peaks of 1.7 at 3.2 eV, 1.7 at 3.8 eV, 4.0 at 5.4 eV and 3.3 at 7.1 eV.", "Light of 589 nm lies above the direct gap, so the index there is the real part of a complex one, which we haven't tested and which can change fast with the wavelength. The mean index rises by 0.1498 from 656 to 486 nm, for an Abbe number of 7.5, which doesn't count, since the crystal absorbs at or near those wavelengths.", "Sunlight (AM1.5G) offers 17.1 mA/cm² above the band gap of 1.89 eV, of which a film 500 nm thick on a mirror, with no reflection at its front, absorbs 11.3 by direct transitions. With only the radiative loss of a perfect absorber with that gap, a film's efficiency would be 16.5%."]}, "run_times": {"this_property": ["HSE06 single point with band energies (15 atoms, 18 k-points, bands at 2 k-points, spin-polarised): 58 s on 16 vCPUs (Intel Xeon).", "r²SCAN+U+rVV10 single point with independent-particle optics (15 atoms, 100 k-points, 162 bands, k·p interpolation between the k-points, spin-polarised): 1.7 min on 16 vCPUs (Intel Xeon).", "r²SCAN+U+rVV10 single point with independent-particle optics (15 atoms, 100 k-points, 1 k-point for the optics, 35 empty bands, spin-polarised): 76 s on 16 vCPUs (Intel Xeon).", "Together these used 63 vCPU-minutes."]}}